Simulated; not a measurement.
{"formula": "ThPa3O8", "space_group": "R-3m", "property": "electric field gradients and quadrupole couplings", "method": {"name": "r²SCAN", "program": "dft", "known_error": "In our tests on 74 crystals, none a known magnet or with a U, 83 quadrupole couplings lay typically 10% from the measured ones, but small ones can be far off, and in four salts with nearly degenerate d orbitals Fe's Mössbauer splittings were mostly 1.6 to 3 times too large."}, "notes": ["The gradients are for atoms at rest. Vzz is the tensor's principal value of largest size. A coupling is the size of eQVzz/h, for the isotope's tabulated quadrupole moment Q (Stone, IAEA, INDC(NDS)-0833, 2021). A site's number counts its element's sites in the structure's order.", "Spin–orbit coupling is left out, which can move the gradients at and beside Th and Pa. In our tests it moved some heavy elements' by next to nothing, and Bi's in Bi₂Se₃ by over half.", "We haven't compared a gradient at Th with measurement, so the known error doesn't cover it.", "The gradients are those of the magnetic state, whose order, uneven filling of the orbitals or slight distortion can give a site a gradient or an asymmetry that the structure's symmetry forbids. Where it makes a site's atoms differ, the largest is given. An NQR line leaves out the hyperfine field of that order, which would split it.", "The remaining notes are on the crystal's structure and ground state.", "Few compounds of Pa have been made, so a missing competing phase is likelier than usual.", "A partly filled 5f shell has several states in r²SCAN, and a calculation can end in one that is up to 0.1 eV per atom above the lowest, with another gap and another ranking of the magnetic orders.", "r²SCAN can give a metal moments that are too large, or that the real one lacks, and can choose the wrong order."], "caution": "Some of these results are doubtful; see the notes after them.", "values": {"sites": {"Th": {"Vzz_1e21_V_per_m2": 7.54, "asymmetry": 0.0, "isotope": "229Th", "quadrupole_coupling_size_MHz": 567, "highest_NQR_line_MHz": 170}, "Pa1": {"Vzz_1e21_V_per_m2": null}, "Pa2": {"Vzz_1e21_V_per_m2": null}, "O1": {"Vzz_1e21_V_per_m2": -0.3, "asymmetry": 0.0, "Vzz_axis": "along c (towards a neighbouring Th)", "isotope": "17O", "quadrupole_coupling_size_MHz": 0.186, "highest_NQR_line_MHz": 0.056}, "O2": {"Vzz_1e21_V_per_m2": -0.27, "asymmetry": 0.0, "Vzz_axis": "along c (towards a neighbouring Pa)", "isotope": "17O", "quadrupole_coupling_size_MHz": 0.164, "highest_NQR_line_MHz": 0.049}, "O3": {"Vzz_1e21_V_per_m2": 0.59, "asymmetry": 0.0, "Vzz_axis": "along c (towards a neighbouring Pa)", "isotope": "17O", "quadrupole_coupling_size_MHz": 0.365, "highest_NQR_line_MHz": 0.11}, "O4": {"Vzz_1e21_V_per_m2": 0.07, "asymmetry": 0.0, "Vzz_axis": "along c (towards a neighbouring Pa)", "isotope": "17O", "quadrupole_coupling_size_MHz": 0.043, "highest_NQR_line_MHz": 0.013}}}, "structure": {"cell": {"a": 3.89, "c": 38.158}, "sites": [["Th", "3a", 0, 0, 0], ["Pa", "3b", 0, 0, 0.5], ["Pa", "6c", 0, 0, 0.2491], ["O", "6c", 0, 0, 0.0643], ["O", "6c", 0, 0, 0.1876], ["O", "6c", 0, 0, 0.3114], ["O", "6c", 0, 0, 0.4379]], "relaxed_in": "r²SCAN", "starting_structure": "a guess, made by putting other elements into another crystal's structure, and relaxing or resizing it with learned potentials"}, "ground_state": {"method": "r²SCAN", "program": "dft", "energy_above_hull_meV_per_atom": 14, "magnetic_order": "ferromagnetic", "kind_of_order_is_decided_in_this_method": false}, "notes_on_the_results": {"notes": ["In 10²¹ V/m², Vzz comes out as −3.59 (asymmetry 0.00) at Pa1 and +0.44 (asymmetry 0.00) at Pa2. That isn't given as a value, since the f shell may be partly filled, and this calculation can't be relied on for which of its orbitals are filled.", "By Löwdin's projections, O1's p orbital along the axis of Vzz holds 1.62 electrons, and the two across it 1.61 each on average; O2's p orbital along the axis of Vzz holds 1.61 electrons, and the two across it 1.60 each on average; O3's p orbital along the axis of Vzz holds 1.62 electrons, and the two across it 1.62 each on average. These counts move charge from anions to cations, so they compare only between sites with like neighbours, and to about 0.03 electron. In our tests an imbalance of under 0.2 electron followed the gradient poorly.", "At Th, a coarser mesh of k-points may change the gradient by up to a quarter, or by 0.04 × 10²¹ V/m² where it is small.", "The remaining notes are on the crystal's structure and ground state.", "The ground state's moments on protactinium are the spins alone, without the orbital moments that spin–orbit coupling brings. The real moments on protactinium, and their order, may be quite different, or they may vanish.", "The magnetic order is undecided, since the lowest states are too close to rank with confidence.", "r²SCAN puts the filled 5f levels of protactinium too high and the empty ones too low, which can close a gap, and then makes its magnetic order unreliable. Such salts are usually insulators, so the real crystal may well have a gap.", "Spin–orbit coupling takes the ground state's density of states at the Fermi level from 0.44 to 0.77 per eV per atom. So large a change may come from a sharp peak, and is then unreliable.", "Spin–orbit coupling takes the ground state's largest spin moment from 0.72 to 0.39 μB."]}, "run_times": {"this_property": ["r²SCAN single point with electric field gradients, 2 runs (12 atoms, spin-polarised): 74 s (675 k-points) and 85 s (1,024 k-points) on 16 vCPUs.", "r²SCAN single point (12 atoms, 784 k-points, spin-polarised): 43 s on 16 vCPUs (Intel Xeon).", "Together these used 54 vCPU-minutes."]}}